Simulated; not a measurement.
{"formula": "CaIn2Ge2", "space_group": "P-3m1", "property": "optical response and colour of a metal", "method": {"name": "r²SCAN", "program": "dft", "known_error": "In our tests on 21 metals, its reflectance near 633 nm missed the measured one by 4 percentage points in the median, but by 19 to 28 in copper, TiN and AuAl₂, and in an earlier test by 38 in VN."}, "notes": ["The spectrum is that of independent particles, without local fields or spin–orbit coupling. The free electrons' damping isn't calculated, but taken as 0.1 eV. The transitions between bands are smeared by 0.1 eV, and their lifetimes, which would smooth peaks and dips, are left out.", "A reflectance is a flat surface's at normal incidence, and the colour is that of its mirror reflection in daylight. They and ε are means over polarisations. The film is free-standing and has that mean ε, and the sunlight is AM1.5G. The sphere is far smaller than the wavelength, and a value for a range is a mean over photon energy.", "The lowest plasmon is taken as the first energy at which ε₁ rises through zero with an ε₂ under 2, or under 5 if that zero is sharp. The strongest peak of energy loss can lie far higher. Over 8 eV ε₁ often grazes zero, so the plasmon can be many eV wide, and another zero could have counted. Its energy hasn't been tested against measurement."], "values": {"unscreened_plasma_energy_of_free_electrons_eV": 1.77, "least_unscreened_plasma_energy_over_polarisations_eV": 1.3, "polarisation_of_plasmon_and_onset": "across c", "lowest_plasmon_eV": 13.05, "interband_onset_eV": null, "reflectance_percent": {"450 nm": 62, "550 nm": 54, "633 nm": 52, "650 nm": 52}, "permittivity_at_633_nm": {"ε1": 20, "ε2": 24}, "interband_ε2": {"0.5 eV": 14, "0.75 eV": 4.8, "1 eV": 3.0, "1.25 eV": 4.8, "1.5 eV": 11, "2 eV": 24, "3 eV": 27, "5 eV": 8.1}, "colour_CIELAB": {"L*": 78, "a*": 1, "b*": -6, "C*": 7}, "sunlight_absorbed_by_an_opaque_piece_percent": 50, "daylight_through_a_10_nm_film_percent": 15, "width_of_hyperbolic_range_eV": 0.0, "absorption_of_a_small_sphere_in_water_um2_per_um3": {"400 to 700 nm": 6.8, "700 to 1350 nm": 1.3}, "mean_interband_ε2_from_800_to_2500_nm": 6.2}, "structure": {"cell": {"a": 4.441, "c": 7.338}, "sites": [["Ca", "1a", 0, 0, 0], ["In", "2d", "1/3", "2/3", 0.3598], ["Ge", "2d", "1/3", "2/3", 0.7607]], "relaxed_in": "r²SCAN", "starting_structure": "a calculated one from the Alexandria database"}, "ground_state": {"method": "r²SCAN", "program": "dft", "energy_above_hull_meV_per_atom": 0, "magnetic_order": "none"}, "notes_on_the_results": {"notes": ["The free electrons' plasma energy is 1.77 eV (2.0 across c and 1.3 along c). The plasmon is given for light polarised across c, where the crystal conducts best. That polarisation's ε₁ first rises through zero at 0.43 eV, but with an ε₂ of 24 that is too damped to count as a plasmon. The lowest zero that is sharp, or has little loss, is the plasmon at 13.05 eV.", "Up to 8 eV, the mean ε₂ of the transitions between bands has a local peak of 37 at 2.7 eV. For light polarised across c, the ε₂ of the transitions between bands is already over 1 at 0.3 eV, the lowest energy that is looked at, so no onset is given. A clear window, in which it stays under 1 just above the plasmon, is looked for only where the plasmon lies under 5 eV.", "At 633 nm, depending on the polarisation, it reflects 49% across c and 58% along c, a contrast of 9 points.", "The absorption of a small sphere of it in water has no strong, clear peak between 0.5 and 5 eV, but rises to 55 μm² per μm³ by 5 eV. The sphere's plasmon needs ε₁ near −3.5 and a small ε₂.", "From 2.68 eV to 2.82 eV, ε₁ is negative for one polarisation and positive for another, and that is the widest of several such stretches. But to count as hyperbolic it has to be larger in size than ε₂ in both, and no such range is 0.05 eV wide. Within that stretch it comes nearest at 2.76 eV, where ε is 4.3 + 38i across c and −3.3 + 28i along c."]}, "run_times": {"this_property": ["r²SCAN single point with independent-particle optics (5 atoms, 576 k-points, 74 bands, k·p interpolation between the k-points): 48 s on 4 vCPUs (AMD EPYC)."]}}